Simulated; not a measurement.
{"formula": "MgCdS2", "space_group": "R3m", "property": "orbital make-up of the electronic states", "method": {"name": "r²SCAN, with Löwdin's projections of the states", "program": "our DFT code", "known_error": "In our tests on 61 crystals, our DFT code and VASP agreed within 0.05 eV on a centre and 1 point on a share nine times in ten, but another choice of orbitals often changes a share by 10 to 60% of itself, and typically moves a centre by 0.1 eV, or by 0.3 for an early metal's d and 0.7 for a metal's p."}, "notes": ["Our DFT code projects the states on free atoms' orbitals, made orthogonal by Löwdin's method, and our own script averages over energy, so counts and shares are approximate.", "A shell's centre is the mean energy of the middle 80% of its filled states, over all its element's atoms, and its marks are the means around their 10% and 90% points. Its count includes its share of the bonds, so a formally empty shell has one too.", "In our tests against measurement (in arXiv:1505.05245 and arXiv:2007.11150), r²SCAN put the d states of Zn and Cd 1.6 to 3.2 eV too high.", "Energies are from the valence-band top, and states are counted down to −17 eV. A shell may have gaps between its marks, so its centre is a mean and needn't be a level. Weight in a distant band can pull a mark far out, and the centre too.", "The shares of the highest filled and the lowest empty state are means over any states that are degenerate with them. Those within 0.3 eV can differ, since a flatter band nearby can outweigh that state.", "The remaining notes are on the crystal's structure and ground state.", "The gap in r²SCAN is typically 20 to 30% too narrow, by our tests."], "caution": "Some of these results are doubtful; see the notes after them.", "values": {"filled_shells": {"Cd 4d": {"electrons_per_atom": 10.0, "centre_eV": -7.34, "lower_mark_eV": -7.6, "upper_mark_eV": -6.8}, "S 3p": {"electrons_per_atom": 5.4, "centre_eV": -1.83, "lower_mark_eV": -3.7, "upper_mark_eV": -0.6}}, "shares_within_0.3_eV_of_the_valence_band_top_percent": {"S 3p": 92, "Cd 4d": 6, "the rest": 2}, "shares_within_0.3_eV_of_the_conduction_band_bottom_percent": {"S 3p": 9, "the rest": 91}, "shares_of_the_highest_filled_state_percent": {"S 3p": 92, "Cd 4d": 6, "the rest": 2}, "shares_of_the_lowest_empty_state_percent": {"S 3p": 4, "the rest": 96}}, "structure": {"cell": {"a": 4.082, "c": 19.971}, "sites": [["Mg", "3a", 0, 0, 0], ["Cd", "3a", 0, 0, 0.4981], ["S", "3a", 0, 0, 0.3707], ["S", "3a", 0, 0, 0.8775]], "relaxed_in": "r²SCAN", "starting_structure": "a calculated one from the Alexandria database"}, "ground_state": {"method": "r²SCAN", "program": "our DFT code", "energy_above_hull_meV_per_atom": 20, "magnetic_order": "none"}, "notes_on_the_results": {"notes": ["The rest of the states lies in shells that aren't named, such as most elements' outer s, or in no orbital, as between the atoms. At the conduction-band bottom it is so large that the named shells are a poor description. Most metals' empty p shells aren't projected on, so their neighbours' counts and shares take in part of that weight."]}, "run_times": {"this_property": ["Our DFT code, r²SCAN single point with density of states (4 atoms, 7×7×7 k-mesh, 16×16×16 k-mesh for the density of states): 25 s on 4 vCPUs (AMD EPYC)."]}}